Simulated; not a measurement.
{"formula": "Na3Tl3CoO8", "space_group": "R-3m", "property": "relaxed structure and formation energy", "method": {"name": "r²SCAN", "program": "our DFT code", "known_error": "On oxides and halides in our tests, it missed measured formation enthalpies by 0.07 eV per atom and volumes by 1% on average. Its competing phases and elements may have used any of our builds. Put on one zero, their energies agreed within 0.13 meV per atom in nine of ten, but about one magnetic run in fifty ended in another state."}, "notes": ["A learned potential took the relaxation's first steps, and DFT finished it. No distortion of lower symmetry was looked for, except any that an order of spins or orbitals brings, so the crystal may be unstable against one.", "The values with spin–orbit coupling rest on a further run, with no atom moved and the spins started along c. All the others leave it out. In our tests on six compounds, our DFT code and VASP differed by 0.01 eV per atom on average in the coupling's effect on the formation energy.", "The hull is built from a list of measured and predicted phases of these elements, in the same method. Most of those were relaxed by a learned potential and then loosely by DFT, which in a few left the potential's cell as it was.", "In our tests the cohesive energies of 22 transition metals missed by 0.4 eV per atom on average, and a compound carries its elements' errors in proportion.", "Without spin–orbit coupling, which lowers free atoms of Tl, Pb, Bi and Po, the cohesive energy is too high.", "A label such as O1 counts that element's sites, in the structure's order.", "Our list of phases has no other structure of this formula, so none was compared.", "r²SCAN can choose the wrong magnetic order, or give one to a crystal that really has none."], "caution": "Some of these results are doubtful; see the notes after them.", "values": {"formation_energy_eV_per_atom": -1.159, "energy_above_hull_meV_per_atom": 56, "cohesive_energy_eV_per_atom": 3.62, "band_gap_eV": 0.44, "gap_is_direct": true, "least_direct_gap_eV": 0.44, "density_g_per_cm3": 7.18, "volume_Å3_per_atom": 13.39, "magnetic_order": "ferromagnetic", "kind_of_order_is_decided_in_this_method": false, "net_moment_μB_per_formula_unit": 1.0, "formation_energy_with_spin_orbit_eV_per_atom": -1.14, "band_gap_with_spin_orbit_eV": 0.42, "dimensions_of_bonding": 3, "is_polar": false, "nearest_neighbours_Å": {"Co–O": 1.91, "Tl–O": 2.26, "Na–O": 2.39}, "neighbours": {"Na": "6 O (2 at 2.39 and 4 at 2.41 Å) [NaO₆ octahedron, angles 69 to 111°]", "Tl": "6 O (2 at 2.26 and 4 at 2.31 Å) [TlO₆ octahedron, angles 70 to 110°]", "Co": "6 O at 1.91 Å [CoO₆ octahedron]", "O1": "3 Tl at 2.26 Å and 3 Na at 2.39 Å", "O2": "1 Co at 1.91 Å, 2 Tl at 2.31 Å and 2 Na at 2.41 Å"}, "shortest_distances_of_other_pairs_Å": {"Na–Na": 3.26, "Tl–Tl": 3.26, "Tl–Co": 3.26, "Na–Tl": 3.31, "Na–Co": 3.31}, "lowest_mixture_of_other_formulas": [{"formula": "NaTlO2", "space_group": "R-3m", "share_of_atoms": 0.648, "formation_energy_eV_per_atom": -1.212, "structure_is_from": "the Materials Project"}, {"formula": "Na4Co7O14", "space_group": "P6_3/m", "share_of_atoms": 0.238, "formation_energy_eV_per_atom": -1.49, "structure_is_from": "the Materials Project"}, {"formula": "Tl2O3", "space_group": "Ia-3", "share_of_atoms": 0.095, "formation_energy_eV_per_atom": -0.783, "structure_is_from": "the Materials Project"}, {"formula": "O2", "space_group": "C2/m", "share_of_atoms": 0.019, "formation_energy_eV_per_atom": -0.028, "structure_is_from": "the Materials Project"}], "energy_above_that_mixture_meV_per_atom": 56}, "structure": {"cell": {"a": 6.53, "c": 16.323}, "sites": [["Na", "9d", 0.5, 0, 0.5], ["Tl", "9e", 0.5, 0, 0], ["Co", "3a", 0, 0, 0], ["O", "6c", 0, 0, 0.2566], ["O", "18h", 0.1403, 0.8597, 0.065]], "relaxed_in": "r²SCAN", "before_relaxation": {"source": "a calculated one from the Alexandria database", "space_group": "R-3m", "cell": {"a": 6.615, "c": 16.657}, "sites": [["Na", "9d", 0.5, 0, 0.5], ["Tl", "9e", 0.5, 0, 0], ["Co", "3a", 0, 0, 0], ["O", "6c", 0, 0, 0.2569], ["O", "18h", 0.1405, 0.8595, 0.065]]}}, "notes_on_the_results": {"notes": ["Another state ties with parallel spins, which are shown by convention.", "Through its 6 O, Na shares edges with 4 Na, 4 Tl and 2 Co, and corners with 6 Tl. Through its 6 O, Tl shares edges with 4 Na, 4 Tl and 2 Co, and corners with 6 Na. Through its 6 O, Co shares edges with 6 Na and 6 Tl.", "The formation energy is relative to bcc Na, hcp Tl, ferromagnetic fcc Co (lower in r²SCAN than its usual form) and O₂ molecules.", "The magnetic order is undecided, since the lowest states are too close to rank with confidence.", "The band gap is direct, at Γ. Both edges of the gap belong to the minority spin.", "Spin–orbit coupling changes the gap by at most a third, and on average narrows the direct gaps by under a third of the least one, so the bands are taken not to be inverted by it.", "Without a U, the gap in r²SCAN of a compound with moments on an open d shell can be several times too narrow."]}, "run_times": {"relaxation_and_ground_state": ["The learned potential PET-OMat, first guess at the structure, which DFT may not use (15 atoms): 7 s on 4 vCPUs (Intel Xeon).", "Our DFT code, r²SCAN single point, 5 runs (15 atoms): from 9 s (98 k-points, spin-polarised, light settings) to 17 s (6×6×6 k-mesh, spin-polarised) on 4 vCPUs, summing to 59 s.", "Our DFT code, r²SCAN single point, 6 runs (30 atoms, spin-polarised): from 8 s (108 k-points) to 32 s (64 k-points, light settings) on 16 vCPUs (Intel Xeon), summing to 1.9 min.", "Our DFT code, r²SCAN relaxation (15 atoms, 108 k-points, spin-polarised, 6 steps): 7 s on 16 vCPUs (Intel Xeon).", "Our DFT code, r²SCAN single point, 2 runs (15 atoms, spin-polarised, light settings): 16 s (5×5×5 k-mesh) and 38 s (128 k-points) on 4 vCPUs.", "Our DFT code, r²SCAN single point (30 atoms, 64 k-points, spin-polarised, light settings): 32 s on 16 vCPUs (Intel Xeon).", "Our DFT code, r²SCAN single point with band energies, 2 runs (15 atoms, 6×6×6 k-mesh, spin-polarised): 10 s (bands at 65 k-points) and 12 s (bands at 3 k-points) on 16 vCPUs (Intel Xeon).", "Our DFT code, r²SCAN single point with band energies (15 atoms, 4×4×4 k-mesh, bands at 9 k-points, spin-polarised): 12 s on 4 vCPUs (Intel Xeon).", "Our DFT code, r²SCAN+SOC single point with band energies, 2 runs (15 atoms, 4×4×4 k-mesh): 14 s (bands at 9 k-points) and 20 s (with a search for the band edges over many further k-points) on 16 vCPUs (Intel Xeon).", "Together these used 65 vCPU-minutes."]}}